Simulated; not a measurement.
{"material": "amorphous B₇₄Si₁₇O₉ at 2.063 g/cm³", "nominal_atomic_percent": {"B": 74.0, "O": 9.0, "Si": 17.0}, "how_its_cells_were_made": "Learned potentials (NEPs) cooled 6 melts of about 100 atoms (starting temperature 2200 to 2700 K) at 21 to 340 K/ps, at the stated density. Of several coolings of each, the amorphous one of lowest energy was annealed by the learned potential PET-MAD. The amorphous ones were 3 from NEP89 and 3 from the NEP fitted to PBEsol. VASP, in r²SCAN+rVV10 without spin, then relaxed each glass's atoms at 0 K. Springs hindered gas molecules from forming while it was hot. The density is an input. So fast a quench leaves far more dangling bonds than a real film has, and the composition may really crystallise or unmix.", "cell": "Number 3 of 6. One cell's values scatter about the glass's.", "atoms_in_the_cell": {"B": 74, "O": 9, "Si": 17}, "structure": {"method": "A learned potential's quench, last relaxed in r²SCAN+rVV10 by our DFT code.", "cubic_cell_side_angstrom": 10.459, "positions_angstrom": {"B": [[4.91, 8.55, 3.09], [4.91, 8.35, 1.25], [6.24, 4.72, 3.98], [1.81, 8.7, 5.97], [7.67, 1.02, 8.75], [5.23, 3.03, 8.3], [2.01, 3.78, 4.02], [4.96, 6.98, 2.2], [9.32, 2.35, 1.34], [8.08, 9.08, 3.59], [5.96, 9.13, 8.84], [7.52, 8.96, 5.21], [0.53, 3.11, 4.87], [7.63, 10.34, 6.3], [6.18, 2.86, 1.37], [7.7, 9.79, 9.5], [3.1, 0.83, 5.5], [0.11, 0.1, 9.76], [7.85, 7.77, 2.58], [5.51, 1.51, 2.28], [2.06, 2.3, 9.31], [7.56, 8.43, 8.5], [8.54, 2.44, 8.13], [9.51, 2.14, 6.7], [2.37, 9.54, 1.72], [1.58, 3.25, 2.39], [7.6, 1.98, 0.94], [0.61, 8.86, 7.22], [6.35, 3.85, 2.67], [6.77, 1.41, 6.06], [2.12, 7.86, 2.44], [3.46, 10.4, 9.85], [8.51, 1.28, 5.56], [10.45, 10.06, 8.16], [6.38, 7.89, 5.69], [9.73, 4.03, 3.94], [4.85, 5.08, 4.92], [2.52, 4.54, 6.84], [3.56, 9.03, 0.48], [8.49, 0.23, 3.21], [0.9, 9.38, 4.61], [3.58, 7.25, 3.29], [0.94, 1.57, 10.44], [3.23, 4.48, 5.04], [6.44, 8.45, 3.96], [10.2, 0.81, 0.86], [5.63, 1.34, 4.8], [0.59, 4.7, 2.86], [5.18, 8.8, 10.21], [2.5, 9.83, 4.81], [10.31, 3.1, 2.54], [7.64, 0.53, 0.06], [3.5, 7.04, 1.37], [8.64, 0.76, 1.57], [0.64, 4.84, 4.6], [1.53, 0.53, 4.1], [1.19, 2.12, 3.63], [2.57, 7.18, 6.09], [0.53, 7.17, 2.15], [8.15, 9.98, 7.86], [1.95, 5.59, 5.54], [1.89, 0.5, 9.73], [4.1, 9.83, 2.04], [9.14, 9.94, 0.29], [1.35, 0.25, 1.0], [9.31, 0.75, 7.63], [7.47, 8.64, 6.81], [7.9, 2.8, 6.39], [3.98, 2.13, 9.11], [1.66, 6.03, 7.16], [6.69, 2.18, 7.75], [3.11, 9.06, 3.33], [6.44, 0.48, 7.49], [3.46, 6.27, 4.72]], "O": [[4.36, 0.94, 9.69], [2.51, 1.44, 6.58], [4.55, 0.68, 1.86], [0.34, 2.75, 6.34], [5.47, 10.04, 7.9], [6.1, 1.3, 3.52], [8.81, 1.11, 4.21], [0.43, 5.79, 1.99], [4.28, 1.32, 5.02]], "Si": [[7.39, 5.34, 0.0], [8.56, 3.34, 10.03], [3.39, 6.09, 8.1], [9.9, 8.1, 3.94], [1.75, 7.93, 0.42], [10.35, 6.93, 7.56], [9.6, 6.13, 5.37], [3.54, 5.46, 0.01], [7.99, 4.35, 4.93], [1.85, 2.73, 7.34], [2.24, 3.53, 0.47], [4.84, 6.73, 6.19], [9.22, 8.03, 1.02], [8.67, 6.97, 9.35], [4.58, 4.3, 6.86], [6.72, 6.05, 2.31], [5.46, 3.96, 10.18]]}}, "density": {"method": "It's an input.", "g_per_cm3": 2.06}, "pressure": {"method": "The static pressure at that density, in r²SCAN+rVV10 by our DFT code.", "known_error": "It was within 1.5 GPa of VASP's in 19 films. It depends on the quench, and isn't a prediction of a deposited film's stress.", "gpa": -5.2}, "thermal_conductivity": {"method": "Calculated by the harmonic theory of Allen and Feldman, in r²SCAN+rVV10 without spin, by our plane-wave PAW DFT code. That relaxed the cell's atoms again at its volume, to 0.003 eV/Å, and found its force constants by perturbation theory, at 500 eV and the k-point (¼, ¼, ¼). They were interpolated to 4×4×4 wavevectors, with the long-ranged forces of the Born charges. A mode's diffusivity sums its couplings to the others by the heat flux, and we gave that sum's delta function a Gaussian's standard deviation of 1.7 meV, which is four spacings of the lower half of the modes. The modes have Bose–Einstein statistics, and the structure is frozen at every temperature. Anharmonicity, the long free paths of sound waves, any electrons' heat and a film's interfaces are left out.", "known_error": "It failed its check, and can read far too low. For 17 films of silicon nitride, silicon and carbon at room temperature, it gave a median 0.7 of the measured value, and 0.4 to 1.0 for eight in ten. It told them apart no better than one constant does. Hydrogenated silicon came out at a third of the measured value, and a bulk diamond-like carbon at under a tenth. Three carbon films read 0.8 to 1.5 at room temperature, and 0.4 to 0.9 at 100 K.", "cautions": ["Some of these results are doubtful; see the notes after them."], "at_300_k_w_per_m_k": 0.916, "along_x_y_and_z_at_300_k_w_per_m_k": [0.816, 0.887, 1.05], "by_temperature_w_per_m_k": {"100 K": 0.389, "150 K": 0.589, "200 K": 0.736, "250 K": 0.841, "300 K": 0.916, "400 K": 1.01, "500 K": 1.07, "600 K": 1.1}, "notes_on_the_results": {"cautions": ["In this cell, halving or doubling the Gaussian changes the value at 100 K by 16%."]}}, "dielectric_response": {"method": "Perturbation theory in r²SCAN+rVV10 by our DFT code, on a shifted 2×2×2 mesh, with the ions' part from the harmonic modes at Γ. One soft mode can dominate that part in a cell.", "known_error": "These weren't checked against measurements, and defect levels in a quenched cell's gap can inflate them. In 16 cells the electronic constant was a median 7% above that of a method in VASP, and the static one 11%.", "electronic_dielectric_constant": 16.9, "static_dielectric_constant": 22.9, "mean_born_charges_e": {"B": 0.04, "O": -2.39, "Si": 1.07}}, "run_times": ["r²SCAN+rVV10 relaxation, perturbation theory with a field and Allen–Feldman sums in our DFT code (100 atoms): 503 s on 16 vCPUs (AMD EPYC)."]}